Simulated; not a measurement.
{"formula": "MnPdAsO6", "space_group": "C2/c", "property": "lattice thermal conductivity", "of": {"temperature_K": 600}, "method": {"name": "the phonons' Boltzmann equation with three-phonon, four-phonon and isotope scattering but none by spins, and wave-like tunnelling between branches, on forces from r²SCAN+U", "program": "The DFT code, phono3py 4.13 and FourPhonon 1.3, with our own scripts for the force constants", "known_error": "In our test of r²SCAN near 300 K on 44 crystals that are bonded in three dimensions, it lay typically 13% above single crystals' measured values and 50% above polycrystals', and one in ten was off by a factor of 2. None of those was a metal or a magnet, or held hydrogen."}, "notes": ["The crystal is taken as perfectly ordered, and any mixing of its elements on one kind of site, as in a solid solution, would usually lower the conductivity, and greatly if their masses differ widely.", "The conductivity is a mean over directions, for the perfect lattice as it is at 0 K, whether or not that survives to this temperature.", "The forces are those of the ferromagnetic state that was calculated, at 0 K. Heat that the spins carry is left out, and so is their scattering of phonons. That scattering would lower the lattice's part, above all where the spins are disordered. In our test at 300 K, MnF₂, MnO and MnTe, and NiO and Fe₂O₃ with a U, came out at 0.7 to 1.4 times their measured conductivities, but Cr₂O₃ at 3.4 times.", "The strongest bonds set the cubic forces' share, which says little of a loosely held atom.", "The carriers' medians are weighted by the heat that each mode carries, and that of the free path needn't be the product of the other two. These medians follow whichever modes still carry the heat, so more scattering can raise them.", "The carriers' speed along a direction is only its part that way, and the figures that name no direction are of the mean.", "Branches are counted from the lowest at each wavevector.", "The phonons' mesh has 350 wavevectors, and a listed mode's share of the heat is that of all its equivalent wavevectors together. The modes nearest Γ also stand for the longer waves that the mesh misses, so their shares, and those of the lowest frequencies, depend on the mesh.", "Tunnelling between branches is in the conductivity, and is left out of the shares of the heat and of the medians.", "An element's sites are numbered in the order in which the structure lists them.", "The heat capacity and the diffusivity too are the vibrations' alone.", "Wavevectors q are in the reciprocal axes of the conventional cell.", "The remaining notes are on the crystal's structure and ground state.", "In our tests on oxides, the gap in r²SCAN with a U missed measured ones by 0.5 eV on average, and was about as often too wide as too narrow.", "r²SCAN+U can choose the wrong magnetic order, or give one to a crystal that really has none.", "With a U, an order of the d orbitals can distort a crystal far more than it really does."], "caution": "Some of these results are doubtful; see the notes after them.", "values": {"conductivity_W_per_m_K": 6.3, "conductivity_by_axis_W_per_m_K": {"a": 8.4, "b": 6.9, "c": 3.5}, "isotopically_pure_conductivity_W_per_m_K": 6.3, "conductivity_in_100_nm_grains_W_per_m_K": 5.1, "conductivity_by_axis_within_one_100_nm_grain_W_per_m_K": {"a": 6.9, "b": 5.4, "c": 2.9}, "frequency_below_which_heat_is_carried_in_100_nm_grains_cm-1": {"50%": 107, "90%": 261}, "percent_of_heat_by_the_lowest_three_branches_in_100_nm_grains": 58, "lattice_thermal_diffusivity_mm2_per_s": 1.7, "isochoric_heat_capacity_MJ_per_m3_K": 3.72, "heat_carriers": {"median_free_path_nm": 17, "median_speed_km_per_s": 3.7, "median_lifetime_ps": 4.1, "percent_of_heat_capacity_that_carries_half_the_heat": 1.2}, "heat_carriers_along_the_best_direction": {"median_speed_km_per_s": 3.2, "median_lifetime_ps": 3.8, "percent_of_heat_capacity_that_carries_half_the_heat": 0.82}, "heat_carriers_along_the_worst_direction": {"median_speed_km_per_s": 1.8, "median_lifetime_ps": 4.0, "percent_of_heat_capacity_that_carries_half_the_heat": 0.7}, "frequency_below_which_heat_is_carried_cm-1": {"50%": 96, "90%": 227}, "percent_of_heat_by_frequency_cm-1": {"0 to 50": 14, "50 to 100": 39, "100 to 150": 26, "150 to 200": 9, "200 to 250": 4, "250 to 300": 3, "300 to 350": 2, "over 350": 4}, "percent_of_heat_by_branch": {"1": 16, "2": 30, "3": 19, "4": 8, "5": 9, "6": 5, "7 to 54": 14}, "modes_that_carry_the_most_heat": [{"branch": 3, "at": "q = (1/7, 0, 0)", "equivalent_wavevectors": 2, "frequency_cm-1": 76, "speed_km_per_s": 7.6, "lifetime_ps": 11, "percent_of_heat": 3.4}, {"branch": 2, "at": "q = (0, 1/5, 0)", "equivalent_wavevectors": 2, "frequency_cm-1": 36, "speed_km_per_s": 4.6, "lifetime_ps": 33, "percent_of_heat": 2.6}, {"branch": 3, "at": "q = (0, 1/5, 0)", "equivalent_wavevectors": 2, "frequency_cm-1": 57, "speed_km_per_s": 7.2, "lifetime_ps": 13, "percent_of_heat": 2.6}, {"branch": 2, "at": "q = (0, 1/5, 1/5)", "equivalent_wavevectors": 4, "frequency_cm-1": 43, "speed_km_per_s": 4.2, "lifetime_ps": 21, "percent_of_heat": 2.5}, {"branch": 2, "at": "q = (1/7, 1/5, 0)", "equivalent_wavevectors": 4, "frequency_cm-1": 51, "speed_km_per_s": 4.1, "lifetime_ps": 16, "percent_of_heat": 2.0}, {"branch": 2, "at": "q = (1/7, 0, 0)", "equivalent_wavevectors": 2, "frequency_cm-1": 39, "speed_km_per_s": 4.4, "lifetime_ps": 17, "percent_of_heat": 1.7}, {"branch": 3, "at": "q = (0, 0, 1/5)", "equivalent_wavevectors": 2, "frequency_cm-1": 45, "speed_km_per_s": 5.4, "lifetime_ps": 13, "percent_of_heat": 1.5}, {"branch": 3, "at": "q = (0, 1/5, 1/5)", "equivalent_wavevectors": 4, "frequency_cm-1": 65, "speed_km_per_s": 6.4, "lifetime_ps": 4.9, "percent_of_heat": 1.4}], "heat_capacity_weighted_anharmonic_linewidth_percent_of_frequency": 2.2, "cubic_forces_at_classical_thermal_displacements_percent_of_harmonic": 17, "four_phonon_percent_of_heat_carrying_phonons_scattering": 5, "tunnelling_percent_of_conductivity": 9}, "structure": {"cell": {"a": 4.851, "b": 8.623, "c": 8.713, "beta": 92.65}, "sites": [["Mn", "4a", 0, 0, 0], ["Pd", "4e", 0, 0.3437, 0.25], ["As", "4e", 0, 0.6777, 0.25], ["O", "8f", 0.1606, 0.4809, 0.871], ["O", "8f", 0.165, 0.1705, 0.8709], ["O", "8f", 0.2004, 0.179, 0.3646]], "relaxed_in": "r²SCAN+U (U = 1.7 eV on Mn)", "starting_structure": "a calculated one from the Alexandria database"}, "ground_state": {"method": "r²SCAN+U", "program": "dft", "energy_above_hull_meV_per_atom": 46, "magnetic_order": "ferromagnetic"}, "notes_on_the_results": {"notes": ["The force constants were fitted to the forces in 78 randomly displaced supercells, without the long-range forces of Born charges, which couldn't be calculated.", "The conductivity would be 5% higher without four-phonon scattering, and 1% lower in the relaxation-time approximation.", "Our own correction for the longest sound waves, which phono3py's mesh samples poorly, gives 11% of the conductivity.", "The grains' walls are taken to scatter every phonon. The conductivity in grains includes 0.56 W/(m K) of tunnelling, which was calculated again with the walls' scattering added to the modes' widths. The values by axis within one grain include tunnelling.", "Tunnelling isn't calculated again for the mean values without four-phonon scattering and with one isotope of each element, but is held at 0.56 W/(m K).", "By the fitted force constants, the lowest optical mode at Γ is 82 cm⁻¹, moving the atoms mostly along b, with 44% of its kinetic energy on Pd, 33% on O (12% on O3 and 11% on O2) and 22% on As; and the lowest mode of the waves that double the cell, at q = (0, 0, 1/2), is 43 cm⁻¹, moving the atoms mostly along b, with 36% of its kinetic energy on Pd, 31% on O (11% on O3 and 10% on O2), 21% on As and 11% on Mn. A mode can be low because its atoms are heavy, so these shares needn't show which atom is held most loosely.", "A separate calculation of its harmonic spectrum, by frozen waves, found no imaginary mode at its own wavevectors.", "The remaining notes are on the crystal's structure and ground state.", "The crystal's relaxation began in space group P-31c with 18 atoms in the primitive cell, and didn't keep that symmetry."]}, "run_times": {"this_property": ["Drawing of randomly displaced supercells: 4 s on 4 vCPUs (Intel Xeon).", "r²SCAN+U single point, 82 runs (spin-polarised): from 43 s (54 atoms, 3×3×3 k-mesh) to 4.7 min (90 atoms, 18 k-points) on 16 vCPUs, summing to 2.3 h.", "PBEsol+U single point, 4 runs (18 atoms, spin-polarised): from 9 s (32 k-points, light settings) to 16 s (48 k-points) on 4 vCPUs (AMD EPYC), summing to 49 s.", "PBEsol+U single point (18 atoms, 500 k-points, spin-polarised): 30 s on 16 vCPUs (AMD EPYC).", "PBEsol+U search for the lowest filling of the orbitals, 2 runs (18 atoms, 18 k-points, spin-polarised, light settings): 8 to 9 s each on 4 vCPUs (AMD EPYC).", "PBEsol+U relaxation, 2 runs (18 atoms, spin-polarised): 21 s (96 k-points, 8 steps) and 22 s (256 k-points, 2 steps) on 16 vCPUs.", "PBEsol+U single point with band energies, 5 runs (18 atoms, 500 k-points, spin-polarised): from 24 s (bands at 32 k-points) to 66 s (bands at 349 k-points) on 16 vCPUs, summing to 3.0 min.", "phono3py and FourPhonon, phonon Boltzmann transport with three-phonon scattering and randomly sampled four-phonon processes, after a fit of force constants to given forces (18 atoms, 350 three-phonon q-points): 3.8 min on 16 vCPUs (Intel Xeon).", "Together these used 40 vCPU-hours."]}}